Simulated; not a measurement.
{"formula": "Zn3P2", "space_group": "Ia-3", "property": "relaxed structure and formation energy", "method": {"name": "r²SCAN", "program": "dft", "known_error": "On compounds other than oxides and halides in our tests, it missed measured formation enthalpies by 0.06 eV per atom and volumes by 1.6% on average. Its competing phases and elements may have used any of our builds. Put on one zero, their energies agreed within 0.13 meV per atom in nine of ten, but about one magnetic run in fifty ended in another state."}, "notes": ["A learned potential took the relaxation's first steps, and DFT finished it. No distortion of lower symmetry was looked for, except any that an order of spins or orbitals brings, so the crystal may be unstable against one.", "The hull is built from a list of measured and predicted phases of these elements, in the same method. Most of those were relaxed by a learned potential and then loosely by DFT, which in a few left the potential's cell as it was.", "A label such as P1 counts that element's sites, in the structure's order.", "The formation energy is relative to hcp Zn and black P (measured enthalpies usually start from red P or else from white P, which lies higher).", "A real form can lie above another if it is made at high pressure or temperature. DFT can also misrank two forms, as r²SCAN puts rutile above anatase, and hcp Co above bcc."], "caution": "Some of these results are doubtful; see the notes after them.", "structure": {"cell": {"a": 11.344}, "sites": [["Zn", "48e", 0.1089, 0.1442, 0.6186], ["P", "8a", 0, 0, 0], ["P", "24d", 0.2591, 0, 0.25]], "relaxed_in": "r²SCAN", "before_relaxation": {"source": "a calculated one from the Alexandria database", "space_group": "Ia-3", "cell": {"a": 11.458}, "sites": [["Zn", "48e", 0.1089, 0.1441, 0.6188], ["P", "8a", 0, 0, 0], ["P", "24d", 0.2594, 0, 0.25]]}}, "values": {"formation_energy_eV_per_atom": -0.251, "energy_above_hull_meV_per_atom": 26, "cohesive_energy_eV_per_atom": 2.49, "band_gap_eV": 0.62, "gap_is_direct": true, "least_direct_gap_eV": 0.62, "density_g_per_cm3": 4.7, "volume_Å3_per_atom": 18.25, "magnetic_order": "none", "dimensions_of_bonding": 3, "is_polar": false, "nearest_neighbours_Å": {"Zn–P": 2.35}, "neighbours": {"Zn": "4 P at 2.35 to 2.67 Å and 2 Zn at 3.01 Å [ZnP₄ tetrahedron, uneven bonds, angles 100 to 120°]", "P1": "6 Zn at 2.45 Å", "P2": "6 Zn (2 at 2.35, 2 at 2.36 and 2 at 2.67 Å)"}, "lowest_mixture_of_other_formulas": [{"formula": "ZnP", "space_group": "Pbca", "share_of_atoms": 0.8, "formation_energy_eV_per_atom": -0.255, "structure_is_by_analogy": true}, {"formula": "Zn", "share_of_atoms": 0.2}], "energy_above_that_mixture_meV_per_atom": -47}, "measured": ["Measured on Zn3P2 (tetragonal, P42/nmc): band gap 1.5 eV (direct).", "Measured on Zn3P2 (P42/nmc): band gap 1.5 eV (300 K, direct).", "Measured on Zn3P2 (P42/nmc): band gap 1.5 eV.", "Measured on Zn3P2 (tetragonal D5_9 type, P42/nmc): density 4.55 g/cm³.", "Measured on Zn3P2 (P42/nmc): density 4.485 g/cm³ (300 K, pycnometry).", "Measured on Zn3P2 (P42/nmc): formation enthalpy -165.3 kJ/mol (298 K).", "Measured on Zn3P2 (P42/nmc): formation enthalpy -160 kJ/mol, or -0.33 eV/atom (298 K, thermochemical tables).", "Measured on Zn3P2 (P42/nmc): formation enthalpy -38 kcal/mol (298 K).", "Measured on Zn3P2 (P42/nmc): volume 18.59 Å³/atom (diffraction)."], "notes_on_the_results": {"notes": ["With a gap as narrow as this crystal's, r²SCAN can put the wrong valley lowest, as it does in Ge.", "Through its 4 P, Zn shares edges with 4 Zn, and corners with 12 Zn (Zn–P–Zn 94 to 180°).", "The crystal lies 26 meV per atom above another structure of this formula, a measured one (COD 1539991) in space group P4_2/nmc. That structure has a formation energy of −0.277 eV per atom and 18.3 Å³ per atom, and is listed with 40 atoms in its primitive cell. On its own mesh of k-points, that structure's gap is 0.7 eV in r²SCAN (a full calculation, which looks between those k-points, may find it up to 1 eV narrower, or closed).", "The relaxed crystal is itself among the listed phases, one from the Materials Project, and the Materials Project or the COD lists a sample in its space group.", "No moments survive from a start with parallel spins.", "The band gap is direct, at Γ.", "At its size, the gap in r²SCAN is typically 20 to 40% too narrow, by our tests, and can be under half the real one."]}, "run_times": {"relaxation_and_ground_state": ["The learned potential PET-MAD, first guess at the structure, which DFT may not use (40 atoms): 18 s on 4 vCPUs (AMD EPYC).", "r²SCAN single point, 2 runs (40 atoms): 6 s (3×3×3 k-mesh, spin-polarised) and 9 s (4×4×4 k-mesh) on 16 vCPUs (AMD EPYC).", "r²SCAN relaxation (40 atoms, 3×3×3 k-mesh, 4 steps): 14 s on 16 vCPUs (Intel Xeon).", "r²SCAN single point with band energies, 2 runs (40 atoms, 32 k-points): 7 s (bands at 4 k-points) and 12 s (bands at 21 k-points) on 16 vCPUs (AMD EPYC).", "Together these used 14 vCPU-minutes."]}}